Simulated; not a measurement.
{"material": "amorphous SiO₂/largely crystalline HfO₂ with an oxide layer of 50% B and 50% Ca", "family": "dipole layers between amorphous silica and largely crystalline hafnia", "design": {"dopant": "Ca", "codopant": "B", "share": 50}, "added_cations_1e14_per_cm2": {"B": 3.63, "Ca": 3.63}, "method": "Learned potentials made this structure. NEP89 quenched the two films, and PET-MAD relaxed them, and then, with every mass set to 25 u, melted the middle of the stack at 5000 K, held it at 3200 K for 4.5 ps, cooled it to 1400 K in 9 ps and then to 100 K, and relaxed it. r²SCAN at 500 eV (PAW, Γ point, dipole correction) then relaxed it for up to 12 steps, towards 0.12 eV/Å. Atoms tagged 0 stayed where the potentials put them, and those tagged 2 moved as one body. The undoped stacks' and crystalline oxides' values were calculated beforehand in the DFT code, with the same PAW files. A threshold shift is the vacuum step of a blank, which is the same stack with a layer of HfO₂, less this stack's.", "check_against_measurements": "This method missed its check: for six elements, differences between mean shifts were 0.32 V off, where 0.25 was allowed and predicting no change gives 0.44. That supports a large change's direction, and not its size. The other quantities are unchecked. No measured shift was compared for B. No measured shift was compared for Ca.", "limits": "There is no silicon channel, gate metal or fixed charge, and the layer was put at the interface by hand. The potentials have no explicit long-range electrostatics. PET-MAD's energies favour large dipoles more than r²SCAN's do, so it probably exaggerates differences between layers. The slab's free faces can set its gap. The melt's height is fixed by an assumed volume for each oxide, which the added thickness mostly repeats.", "note": "This is one small glass. Its step scatters from glass to glass by 0.6 to 1.2 V, depending on the layer, so only the mean of many is a prediction. A state's shares are as the DFT code divides it among the atoms, and another division would give other shares.", "zero_of_the_shifts": "The blank only adds HfO₂ to HfO₂, which should shift nothing, yet its vacuum step lies 0.26 ± 0.05 V from that of the stack with no layer, for an unknown cause. So the zero of these shifts is unsure by about that much, and those from the blank were mostly more negative than the measured ones.", "threshold_shift_of_all_cells_V": {"mean": -0.657, "standard_error": 0.076, "cells": 128, "mean_from_the_stack_with_no_layer": -0.392}, "r2SCAN": {"vacuum_step_hafnia_less_silica_eV": -0.448, "slab_gap_eV": 4.046, "highest_filled_state_shares": {"O": 0.95, "Si": 0.02, "Hf": 0.01, "Ca": 0.01, "B": 0.0}, "lowest_empty_state_shares": {"O": 0.67, "Si": 0.17, "Hf": 0.02, "Ca": 0.14, "B": 0.0}, "threshold_shift_V": -0.503, "largest_force_left_eV_per_angstrom": 0.344, "dopants": {"B": {"effective_coordination_number": 2.96, "oxygen_bond_angstrom": 1.367, "share_of_its_oxygens_on_Si": 0.11, "share_of_its_oxygens_on_Hf": 0.56}, "Ca": {"effective_coordination_number": 3.83, "oxygen_bond_angstrom": 2.285, "share_of_its_oxygens_on_Si": 0.56, "share_of_its_oxygens_on_Hf": 0.5}}, "Si_O_Si_bridges": 44, "oxygens_on_one_Si": 8, "O_O_bonds": 0}, "structure_from_the_learned_potentials": {"cell_angstrom": [10.5, 10.5, 29.0], "elements": "O O O O Si O O Si O O O Si O O Si O O Si O O O O O O O O O O Si O Si O Si O O Si O Si O O O O Si O Si O O Si O O Si Si Si O O Si O O O O O Si Si O Si Si O Si Si Si O O O O O O O O O O Hf Hf Hf Hf Hf O Hf O O Hf Hf O O O O O O O O Hf O O O Hf Hf O Hf O O Hf Hf O Hf O O Hf O O O O O O Hf O O Hf Hf Hf O O Hf Hf Hf O Hf O O O O O O O O O O O Ca B O Ca O O B Ca O O Ca O O B O B", "tags": "010000101011000010001100101101100111011101101010101010001111111000110110212121212221211122121222221122121221111222212111122112112111222211111221111111111111111111", "positions_angstrom": [[1.927, 1.31, 7.824], [7.287, 8.522, 12.566], [3.949, 4.829, 6.053], [0.362, 1.265, 5.703], [1.901, 1.433, 6.191], [4.692, 8.739, 5.569], [6.425, 6.155, 12.439], [2.369, 4.428, 6.183], [6.164, 2.781, 19.481], [0.579, 6.617, 7.627], [1.218, 5.505, 13.286], [5.21, 5.283, 11.794], [9.398, 4.539, 7.404], [5.057, 4.369, 8.254], [8.849, 8.543, 6.248], [2.846, 0.21, 5.677], [0.935, 9.484, 12.298], [0.757, 1.27, 8.94], [10.086, 7.746, 5.527], [2.122, 8.178, 6.048], [5.444, 9.003, 14.267], [9.11, 6.462, 12.563], [7.41, 8.107, 5.616], [7.438, 3.297, 8.629], [5.965, 2.222, 10.203], [5.612, 6.641, 6.862], [4.838, 7.857, 9.578], [2.344, 8.182, 10.46], [5.364, 5.053, 6.823], [10.041, 4.022, 12.073], [3.226, 2.972, 12.33], [6.166, 9.104, 7.687], [8.04, 3.655, 7.152], [2.127, 3.659, 11.336], [0.269, 4.976, 9.747], [8.786, 8.453, 9.474], [9.86, 1.13, 8.136], [2.067, 6.066, 14.606], [3.772, 1.662, 11.496], [0.242, 2.426, 10.01], [2.357, 2.89, 5.629], [8.164, 9.892, 9.775], [7.737, 7.043, 11.923], [6.804, 4.389, 6.342], [0.596, 3.819, 10.859], [1.598, 4.3, 7.638], [3.602, 6.572, 14.333], [5.981, 8.136, 6.379], [5.983, 0.28, 12.133], [1.528, 5.65, 5.428], [5.118, 1.011, 10.954], [9.491, 1.085, 6.549], [6.02, 3.661, 9.377], [8.904, 10.156, 6.097], [3.611, 9.394, 7.875], [0.962, 7.053, 6.109], [6.729, 4.307, 16.217], [10.284, 8.306, 10.086], [7.918, 7.282, 10.311], [1.101, 0.002, 9.84], [6.076, 4.731, 10.528], [5.775, 9.219, 12.731], [3.819, 7.717, 10.841], [8.875, 8.168, 7.823], [4.966, 9.235, 8.766], [0.256, 5.11, 8.142], [3.959, 6.188, 11.322], [10.074, 5.251, 13.249], [3.306, 9.262, 6.275], [1.015, 9.123, 10.773], [4.962, 0.004, 9.725], [8.444, 2.309, 6.329], [2.592, 6.665, 23.51], [2.548, 0.426, 19.856], [2.588, 1.416, 23.513], [3.209, 8.77, 16.242], [6.09, 9.105, 23.568], [9.578, 2.8, 19.662], [4.337, 1.455, 21.558], [8.151, 5.702, 17.541], [9.59, 5.294, 22.038], [4.34, 2.709, 23.143], [0.841, 7.957, 23.14], [2.633, 9.911, 17.764], [7.839, 7.958, 23.14], [9.67, 0.296, 19.945], [0.685, 6.924, 19.444], [4.09, 3.176, 17.473], [7.839, 1.458, 21.558], [0.84, 2.707, 23.141], [9.668, 4.142, 18.22], [2.591, 9.106, 23.572], [6.351, 7.991, 19.342], [0.842, 4.179, 21.752], [0.836, 1.457, 21.556], [2.59, 3.857, 23.57], [9.589, 6.662, 23.51], [7.837, 6.708, 21.556], [6.099, 2.13, 16.654], [9.745, 9.65, 18.154], [6.088, 6.664, 23.51], [9.59, 3.853, 23.564], [1.188, 8.536, 18.459], [2.592, 0.044, 22.044], [0.969, 1.759, 19.436], [6.09, 1.416, 23.513], [6.09, 5.294, 22.039], [2.549, 2.37, 13.656], [9.537, 5.452, 19.893], [7.752, 6.613, 19.458], [4.359, 1.964, 19.457], [7.84, 9.431, 21.752], [6.09, 0.044, 22.043], [9.591, 9.102, 23.564], [6.091, 3.856, 23.567], [7.791, 1.633, 19.447], [4.338, 6.706, 21.553], [9.385, 8.892, 16.382], [6.06, 5.551, 19.902], [0.874, 3.22, 17.812], [8.16, 2.882, 17.545], [4.34, 4.179, 21.753], [4.34, 7.956, 23.14], [4.455, 8.706, 11.951], [2.339, 0.763, 15.472], [7.84, 2.709, 23.141], [5.844, 9.701, 18.367], [4.659, 7.505, 15.794], [4.34, 9.429, 21.754], [2.587, 5.871, 19.65], [2.519, 4.538, 17.722], [4.477, 6.832, 19.352], [9.592, 0.044, 22.041], [0.844, 9.43, 21.754], [2.59, 5.294, 22.04], [7.84, 4.18, 21.751], [6.07, 0.356, 20.028], [3.968, 8.692, 18.871], [7.801, 0.041, 18.125], [9.331, 7.931, 19.228], [2.648, 3.058, 19.553], [9.59, 1.412, 23.513], [0.839, 6.705, 21.556], [4.184, 6.19, 17.459], [1.195, 7.354, 15.021], [4.342, 0.583, 17.938], [1.873, 9.353, 14.283], [4.761, 2.501, 16.467], [4.504, 3.998, 12.52], [7.554, 8.786, 15.182], [0.586, 5.724, 17.864], [2.186, 4.944, 15.814], [7.215, 5.561, 16.433], [8.355, 1.406, 10.109], [0.807, 0.479, 17.842], [5.984, 8.786, 16.689], [9.968, 6.742, 16.107], [4.208, 2.234, 15.278], [6.804, 6.605, 15.713], [2.974, 1.758, 14.863], [9.524, 5.037, 14.714], [7.017, 3.117, 16.816]]}, "structure_after_r2SCAN": {"cell_angstrom": [10.5, 10.5, 29.0], "elements": "O O O O Si O O Si O O O Si O O Si O O Si O O O O O O O O O O Si O Si O Si O O Si O Si O O O O Si O Si O O Si O O Si Si Si O O Si O O O O O Si Si O Si Si O Si Si Si O O O O O O O O O O Hf Hf Hf Hf Hf O Hf O O Hf Hf O O O O O O O O Hf O O O Hf Hf O Hf O O Hf Hf O Hf O O Hf O O O O O O Hf O O Hf Hf Hf O O Hf Hf Hf O Hf O O O O O O O O O O O Ca B O Ca O O B Ca O O Ca O O B O B", "tags": "010000101011000010001100101101100111011101101010101010001111111000110110212121212221211122121222221122121221111222212111122112112111222211111221111111111111111111", "positions_angstrom": [[1.927, 1.31, 7.824], [7.37, 8.622, 12.436], [3.949, 4.829, 6.053], [0.362, 1.265, 5.703], [1.901, 1.433, 6.191], [4.692, 8.739, 5.569], [6.494, 6.22, 12.432], [2.369, 4.428, 6.183], [6.151, 3.701, 19.208], [0.579, 6.617, 7.627], [1.293, 5.892, 13.16], [5.276, 5.373, 11.77], [9.398, 4.539, 7.404], [5.057, 4.369, 8.254], [8.849, 8.543, 6.248], [2.846, 0.21, 5.677], [0.668, 9.761, 12.306], [0.757, 1.27, 8.94], [10.086, 7.746, 5.527], [2.122, 8.178, 6.048], [5.592, 9.536, 14.11], [9.171, 6.57, 12.465], [7.41, 8.107, 5.616], [7.438, 3.297, 8.629], [5.907, 2.316, 10.148], [5.612, 6.641, 6.862], [4.748, 7.876, 9.578], [2.321, 8.302, 10.729], [5.364, 5.053, 6.823], [10.2, 4.141, 12.152], [3.264, 3.08, 12.234], [6.166, 9.104, 7.687], [8.04, 3.655, 7.152], [2.207, 3.752, 11.191], [0.238, 4.998, 9.741], [8.796, 8.472, 9.458], [9.86, 1.13, 8.136], [2.062, 6.648, 14.433], [3.796, 1.69, 11.517], [0.26, 2.451, 10.021], [2.357, 2.89, 5.629], [8.15, 9.906, 9.713], [7.778, 7.12, 11.875], [6.804, 4.389, 6.342], [0.631, 3.866, 10.852], [1.598, 4.3, 7.638], [3.556, 7.272, 14.182], [5.981, 8.136, 6.379], [6.192, 0.437, 11.914], [1.528, 5.65, 5.428], [5.119, 1.085, 10.867], [9.491, 1.085, 6.549], [6.041, 3.734, 9.369], [8.904, 10.156, 6.097], [3.611, 9.394, 7.875], [0.962, 7.053, 6.109], [6.601, 5.285, 16.11], [10.287, 8.352, 10.1], [7.918, 7.294, 10.249], [1.13, 0.012, 9.823], [6.133, 4.836, 10.488], [5.945, 9.413, 12.582], [3.827, 7.822, 10.929], [8.875, 8.168, 7.823], [4.966, 9.235, 8.766], [0.256, 5.11, 8.142], [4.008, 6.292, 11.397], [10.194, 5.483, 13.223], [3.306, 9.262, 6.275], [0.948, 9.223, 10.853], [4.95, 0.061, 9.657], [8.444, 2.309, 6.329], [2.557, 7.649, 23.292], [2.517, 1.381, 19.644], [2.552, 2.4, 23.295], [3.014, 9.467, 16.053], [6.054, 10.089, 23.351], [9.511, 3.723, 19.43], [4.302, 2.439, 21.341], [8.143, 6.565, 17.395], [9.555, 6.278, 21.821], [4.305, 3.692, 22.925], [0.806, 8.941, 22.923], [2.584, 10.821, 17.514], [7.803, 8.942, 22.923], [9.588, 1.219, 19.698], [0.65, 7.819, 19.189], [4.081, 4.052, 17.274], [7.804, 2.442, 21.34], [0.805, 3.691, 22.924], [9.648, 5.038, 17.972], [2.555, 10.09, 23.355], [6.328, 8.865, 19.061], [0.806, 5.163, 21.535], [0.801, 2.44, 21.339], [2.555, 4.84, 23.353], [9.553, 7.646, 23.293], [7.802, 7.691, 21.338], [6.072, 3.048, 16.364], [9.74, 10.548, 17.932], [6.053, 7.648, 23.293], [9.555, 4.837, 23.346], [1.139, 9.481, 18.286], [2.557, 1.028, 21.826], [0.928, 2.691, 19.23], [6.054, 2.399, 23.295], [6.054, 6.278, 21.822], [2.474, 2.58, 13.542], [9.534, 6.379, 19.672], [7.735, 7.512, 19.272], [4.326, 2.898, 19.244], [7.804, 10.414, 21.535], [6.055, 1.028, 21.825], [9.555, 10.086, 23.346], [6.055, 4.84, 23.35], [7.762, 2.539, 19.182], [4.302, 7.689, 21.336], [9.574, 9.828, 16.045], [6.027, 6.477, 19.703], [0.851, 4.108, 17.639], [8.117, 3.791, 17.285], [4.304, 5.162, 21.536], [4.304, 8.94, 22.923], [4.62, 8.858, 11.875], [2.267, 1.377, 15.585], [7.805, 3.692, 22.924], [5.747, 10.591, 18.229], [4.548, 8.33, 15.604], [4.305, 10.412, 21.536], [2.538, 6.805, 19.467], [2.518, 5.409, 17.576], [4.439, 7.744, 19.157], [9.556, 1.028, 21.823], [0.808, 10.414, 21.536], [2.555, 6.277, 21.823], [7.804, 5.164, 21.534], [6.066, 1.31, 19.803], [3.917, 9.603, 18.702], [7.752, 0.876, 17.795], [9.277, 8.838, 18.954], [2.629, 4.005, 19.353], [9.555, 2.396, 23.296], [0.804, 7.689, 21.338], [4.136, 7.043, 17.294], [1.068, 7.863, 14.78], [4.29, 1.502, 17.739], [1.242, 10.017, 14.439], [4.704, 3.315, 16.289], [4.57, 4.055, 12.438], [7.44, 10.065, 15.367], [0.55, 6.64, 17.591], [2.251, 5.58, 15.654], [7.15, 6.504, 16.361], [8.309, 1.39, 10.147], [0.744, 1.403, 17.667], [5.681, 9.795, 16.5], [9.722, 7.487, 15.733], [4.078, 2.888, 15.171], [6.853, 7.618, 15.698], [2.905, 2.277, 14.839], [9.664, 5.405, 14.719], [6.949, 4.058, 16.61]]}, "run_times": ["melt and quench of 2 cells with the learned potential PET-MAD, 64 runs (162 atoms): 2,116 to 6,489 s each on 4 vCPUs (AMD EPYC, Intel Xeon).", "r²SCAN relaxation, 128 runs (162 atoms): 113 to 1,052 s each on 16 vCPUs (AMD EPYC, Intel Xeon).", "HSE06 single point, 4 runs (162 atoms): 430 to 796 s each on 16 vCPUs (AMD EPYC, Intel Xeon)."]}